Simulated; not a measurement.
{"formula": "C7H2Cl3N", "space_group": "P2_1/c", "property": "Bader charges", "method": {"name": "r²SCAN+rVV10, with Bader's analysis of the density", "program": "our DFT code", "known_error": "In our tests on over 100 crystals, our DFT code's and VASP's mean charges of an element differed by 0.01 e in the median, and by about 0.3 e at most, in perchlorates, where our DFT code's match a calculation with all the electrons."}, "notes": ["Sites are numbered by element in the order of the structure's list, and are given only where an element's atoms differ by 0.05 e or more.", "A Bader charge is not an oxidation state: in a salt it's usually smaller, and in an alloy it also counts how the atoms share the space.", "Our own script averages the atoms' charges, and gives any maximum of the density on a bond between two like atoms of a non-metal or metalloid to those atoms.", "The remaining notes are on the crystal's structure and ground state.", "In a crystal of molecules, the gap in r²SCAN+rVV10 was typically 35 to 45% narrower than by G₀W₀ in our tests."], "structure": {"cell": {"a": 4.595, "b": 15.778, "c": 10.791, "beta": 98.33}, "sites": [["C", "4e", 0.0381, 0.2055, 0.1444], ["C", "4e", 0.0521, 0.0529, 0.1782], ["C", "4e", 0.1307, 0.1248, 0.1166], ["C", "4e", 0.1271, 0.5622, 0.2298], ["C", "4e", 0.1402, 0.7136, 0.2633], ["C", "4e", 0.2256, 0.6425, 0.199], ["C", "4e", 0.4357, 0.1604, 0.4648], ["H", "4e", 0.1039, 0.2394, 0.5953], ["H", "4e", 0.1252, -0.0093, 0.1545], ["N", "4e", 0.4041, 0.6516, 0.1094], ["Cl", "4e", 0.2341, 0.0253, 0.6534], ["Cl", "4e", 0.2665, 0.6883, 0.7282], ["Cl", "4e", 0.3479, 0.1137, -0.0002]], "relaxed_in": "r²SCAN+rVV10", "starting_structure": "a measured one from the Crystallography Open Database"}, "values": {"mean_charges_e": {"C": 0.28, "H": 0.13, "N": -1.61, "Cl": -0.19}, "charges_of_unlike_sites_e": {"C1": 0.08, "C2": 0.08, "C3": 0.07, "C4": 0.11, "C5": 0.11, "C6": 0.55, "C7": 0.94}, "mean_basin_volumes_Å3": {"C": 10.5, "H": 6.3, "N": 16.9, "Cl": 29.9}}, "ground_state": {"method": "r²SCAN+rVV10", "program": "our DFT code", "energy_above_hull_meV_per_atom": 345, "magnetic_order": "none"}, "run_times": {"this_property": ["Our DFT code, r²SCAN+rVV10 single point with Bader charges (52 atoms, 48 k-points): 24 s on 16 vCPUs (AMD EPYC)."]}}